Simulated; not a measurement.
{"formula": "TlSbP2Se6", "space_group": "P2_1", "property": "point defect", "of": {"defect": "F on Se's site", "site": ["Se", "2a", 0.086, 0.7041, 0.2254]}, "method": {"name": "HSE06 supercell at one k-point, with the atoms held where r²SCAN+rVV10 left them after a search in PBEsol, and corrected for its size", "program": "VASP 6.6.1, with our DFT code for the band gap and the permittivities, and pydefect 0.10.1 for the correction"}, "notes": ["Only the nearest neighbours are listed, so longer bonds may be left out.", "The remaining notes are on the crystal's structure and ground state.", "The gap in r²SCAN+rVV10 is typically 20 to 30% too narrow, by our tests."], "structure": {"cell": {"a": 6.867, "b": 7.917, "c": 9.946, "beta": 90.57}, "sites": [["Tl", "2a", 0.1873, 0, 0.0028], ["Sb", "2a", 0.3176, 0.7172, 0.4847], ["P", "2a", 0.1943, 0.2945, 0.3213], ["P", "2a", 0.3017, 0.5068, 0.1902], ["Se", "2a", 0.0768, 0.7011, 0.7634], ["Se", "2a", 0.086, 0.7041, 0.2254], ["Se", "2a", 0.1533, 0.4147, 0.5238], ["Se", "2a", 0.3394, 0.4115, 0.9924], ["Se", "2a", 0.4214, 0.0967, 0.3208], ["Se", "2a", 0.4315, 0.0873, 0.6967]], "relaxed_in": "r²SCAN+rVV10", "starting_structure": "a calculated one from the Materials Project"}, "values": {"host_band_gap_eV": 2.07, "stable_charges": [1, -1], "transition_levels": [{"charges": "+1/-1", "above_valence_band_eV": 1.26, "below_conduction_band_eV": 0.82}]}, "ground_state": {"method": "r²SCAN+rVV10", "program": "our DFT code", "energy_above_hull_meV_per_atom": 0, "magnetic_order": "none"}, "notes_on_the_results": {"notes": ["Charges from +3 to −1 were calculated, in a supercell of 60 atoms whose images lie 10.5 Å apart. There, at one mean-value k-point, away from Γ, VASP relaxed 19 defect structures with PBEsol, and then, with r²SCAN+rVV10, the best at each charge that the defect held. A relaxation stops, often at its first step in the second functional, once it is predicted to gain under 4 meV more in the first or 8 meV in the second, and that gain is counted. One that runs out of steps may have up to 50 meV left. The size correction (after Kumagai and Oba) uses a static permittivity of 14 to 27 by axis. Of three sites it is on the one that is lowest at a charge of +1, by 0.06 and 0.37 eV in PBEsol. Its other charges were started only there, and on another site its levels may differ. Of the six sites that Se has, only three were calculated.", "VASP then ran HSE06 on four of the defect's structures and on the perfect cell, with the atoms held. Those are the states that were stable in r²SCAN or might become so, and the hybrid hasn't tested any other charge. The valence-band top is the perfect cell's highest level, moved by r²SCAN's step from its k-point to the true top, and the gap of 2.1 eV is HSE06's by our DFT code. These values leave out spin–orbit coupling, which narrows the ground state's gap by 0.08 eV.", "As the Fermi level rises through the gap, the defect's charge goes from +1 to −1. (+1/−1) lies 1.26 eV above the valence-band top and 0.82 eV below the conduction-band bottom. It takes more than one electron at once (negative U), and there the charge 0 lies 0.43 eV higher.", "Counting from the valence-band top, the study from r²SCAN+rVV10's energies, in the same gap, has (+1/−1) at 1.10 eV.", "At a charge of +1, it has 1 P at 1.62 Å, where Se had 1 P at 2.18 Å, and lies 0.6 Å off the site. At a charge of −1, it has 1 Sb at 2.04 Å, where Se had 1 P at 2.18 Å (of which 1 P is now 2.81 Å away), and lies 1.0 Å off the site."], "on_the_method": {"known_error": "Twenty donors' levels were 0.13 eV from measured ones on average, but the eight deeper than 0.1 eV were 0.3 off and the worst 1.2."}}, "run_times": {"this_property": ["Our DFT code, r²SCAN single point (20 atoms, 24 k-points): 30 s on 4 vCPUs (AMD EPYC).", "Our DFT code, r²SCAN single point (20 atoms, 72 k-points): 20 s on 16 vCPUs (AMD EPYC).", "Our DFT code, r²SCAN single point with band energies, 3 runs (20 atoms, 24 k-points): from 17 s (bands at 20 k-points) to 26 s (bands at 54 k-points) on 16 vCPUs (AMD EPYC), summing to 62 s.", "Our DFT code, r²SCAN single point with band energies (20 atoms, 36 k-points, bands at 4 k-points): 58 s on 4 vCPUs (Intel Xeon).", "Our DFT code, HSE06 single point with band energies (20 atoms, 24 k-points, bands at 4 k-points): 6.2 min on 32 vCPUs (Intel Xeon).", "Our DFT code, r²SCAN DFPT Γ-point phonons, permittivity and Born charges with their ground state (20 atoms, 36 k-points, further k-points of its own for the field's response): 3.2 min on 16 vCPUs (Intel Xeon).", "pydefect, finite-size charge corrections, 37 runs: 1 to 6 s each on 4 vCPUs, summing to 93 s.", "Its runs, timed or not, include those on the perfect crystal, and the semilocal search for the defect's structures."]}}